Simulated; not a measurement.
{"formula": "AgInGaSn", "space_group": "Pmm2", "property": "Bader charges", "method": {"name": "r²SCAN, with Bader's analysis of the density", "program": "our DFT code", "known_error": "In our tests on over 100 crystals, our DFT code's and VASP's mean charges of an element differed by 0.01 e in the median, and by about 0.3 e at most, in perchlorates, where our DFT code's match a calculation with all the electrons."}, "notes": ["A Bader charge is not an oxidation state: in a salt it's usually smaller, and in an alloy it also counts how the atoms share the space.", "Our own script averages the atoms' charges, and gives any maximum of the density on a bond between two like atoms of a non-metal or metalloid to those atoms.", "Electrons between the atoms, as in an electride, count as an atom's unless the density has a maximum there.", "The values leave out spin–orbit coupling.", "The remaining notes are on the crystal's structure and ground state.", "r²SCAN puts grey tin, the reference for Sn, about 0.1 eV per atom too far below white tin, the metal (against the real difference in Mehl et al., arXiv:2010.07168). So a metal's formation energy can be about 0.1 eV too high for each Sn atom, as our fit to measured intermetallics also finds, with a wide scatter. That changes its energy above the hull only where elemental Sn is a competing phase."], "structure": {"cell": {"a": 3.035, "b": 3.306, "c": 8.766}, "sites": [["Ag", "1a", 0, 0, 0], ["In", "1d", 0.5, 0.5, 0.2306], ["Ga", "1d", 0.5, 0.5, 0.8115], ["Sn", "1c", 0.5, 0, 0.5378]], "relaxed_in": "r²SCAN", "starting_structure": "a calculated one from the Alexandria database"}, "values": {"mean_charges_e": {"Ag": -0.28, "In": 0.17, "Ga": 0.11, "Sn": -0.01}, "mean_basin_volumes_Å3": {"Ag": 19.5, "In": 23.1, "Ga": 18.4, "Sn": 27.0}}, "ground_state": {"method": "r²SCAN", "program": "our DFT code", "energy_above_hull_meV_per_atom": 95, "magnetic_order": "none"}, "notes_on_the_results": {"notes": ["The remaining notes are on the crystal's structure and ground state.", "The crystal's relaxation began in space group P1 with 4 atoms in the primitive cell, and ended within 0.03 Å of the higher symmetry of space group Pmm2."]}, "run_times": {"this_property": ["Our DFT code, r²SCAN single point with Bader charges (4 atoms, 2,288 k-points): 29 s on 16 vCPUs (AMD EPYC)."]}}